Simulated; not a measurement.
{"formula": "MgPtSc2O6", "space_group": "R-3", "property": "lattice thermal conductivity", "of": {"temperature_K": 300}, "method": {"name": "the phonons' Boltzmann equation with three-phonon, four-phonon and isotope scattering, and wave-like tunnelling between branches, on forces from r²SCAN", "program": "The DFT code, phono3py 4.13 and FourPhonon 1.3, with our own scripts for the force constants", "known_error": "In our test of r²SCAN near 300 K on 44 crystals that are bonded in three dimensions, it lay typically 13% above single crystals' measured values and 50% above polycrystals', and one in ten was off by a factor of 2."}, "notes": ["The conductivity is a mean over directions, for the perfect lattice as it is at 0 K, whether or not that survives to this temperature.", "The force constants were fitted to the forces in 142 randomly displaced supercells, with Born charges found by perturbation theory with r²SCAN.", "The strongest bonds set the cubic forces' share, which says little of a loosely held atom.", "The carriers' medians are weighted by the heat that each mode carries, and that of the free path needn't be the product of the other two. These medians follow whichever modes still carry the heat, so more scattering can raise them.", "Branches are counted from the lowest at each wavevector.", "The phonons' mesh has 1,089 wavevectors, and a listed mode's share of the heat is that of all its equivalent wavevectors together. The modes nearest Γ also stand for the longer waves that the mesh misses, so their shares, and those of the lowest frequencies, depend on the mesh.", "Tunnelling between branches is in the conductivity, and is left out of the shares of the heat and of the medians.", "The crystal is taken as perfectly ordered, and any mixing of its elements on one kind of site, as in a solid solution, would usually lower the conductivity, and greatly if their masses differ widely.", "Wavevectors q are in the reciprocal axes of the conventional cell.", "The values leave out spin–orbit coupling.", "The remaining notes are on the crystal's structure and ground state.", "In our tests on compounds of Rh, Ir, Pd, Pt or Au with oxygen or a halogen, the gap in r²SCAN was typically 30 to 50% narrower than HSE06's, which may itself be too wide."], "values": {"conductivity_W_per_m_K": 13, "conductivity_by_axis_W_per_m_K": {"a": 12, "b": 12, "c": 14}, "isotopically_pure_conductivity_W_per_m_K": 13, "conductivity_in_100_nm_grains_W_per_m_K": 7.9, "conductivity_by_axis_within_one_100_nm_grain_W_per_m_K": {"a": 7.3, "b": 7.3, "c": 9.1}, "frequency_below_which_heat_is_carried_in_100_nm_grains_cm-1": {"50%": 103, "90%": 277}, "percent_of_heat_by_the_lowest_three_branches_in_100_nm_grains": 72, "lattice_thermal_diffusivity_mm2_per_s": 4.8, "isochoric_heat_capacity_MJ_per_m3_K": 2.71, "heat_carriers": {"median_free_path_nm": 52, "median_speed_km_per_s": 3.5, "median_lifetime_ps": 14, "percent_of_heat_capacity_that_carries_half_the_heat": 1.1}, "frequency_below_which_heat_is_carried_cm-1": {"50%": 76, "90%": 227}, "percent_of_heat_by_frequency_cm-1": {"0 to 50": 31, "50 to 100": 34, "100 to 150": 17, "150 to 200": 5, "200 to 250": 5, "250 to 300": 3, "over 300": 5}, "percent_of_heat_by_branch": {"1": 27, "2": 32, "3": 23, "4": 2, "5": 2, "6": 2, "7 to 30": 11}, "modes_that_carry_the_most_heat": [{"branch": 3, "at": "q = (1/11, 0, 0)", "equivalent_wavevectors": 6, "frequency_cm-1": 45, "speed_km_per_s": 6.7, "lifetime_ps": 55, "percent_of_heat": 6.1}, {"branch": 2, "at": "q = (1/11, 0, 0)", "equivalent_wavevectors": 6, "frequency_cm-1": 25, "speed_km_per_s": 3.8, "lifetime_ps": 110, "percent_of_heat": 3.9}, {"branch": 2, "at": "q = (0, 1/11, 1/3)", "equivalent_wavevectors": 6, "frequency_cm-1": 38, "speed_km_per_s": 3.7, "lifetime_ps": 79, "percent_of_heat": 2.8}, {"branch": 1, "at": "q = (0, 1/11, 1/3)", "equivalent_wavevectors": 6, "frequency_cm-1": 36, "speed_km_per_s": 3.6, "lifetime_ps": 75, "percent_of_heat": 2.5}, {"branch": 1, "at": "q = (1/11, 0, 0)", "equivalent_wavevectors": 6, "frequency_cm-1": 22, "speed_km_per_s": 3.3, "lifetime_ps": 89, "percent_of_heat": 2.5}, {"branch": 2, "at": "q = (1/11, 0, 1/3)", "equivalent_wavevectors": 6, "frequency_cm-1": 37, "speed_km_per_s": 3.6, "lifetime_ps": 69, "percent_of_heat": 2.4}, {"branch": 3, "at": "q = (1/11, 0, 1/3)", "equivalent_wavevectors": 6, "frequency_cm-1": 63, "speed_km_per_s": 5.9, "lifetime_ps": 21, "percent_of_heat": 1.9}, {"branch": 3, "at": "q = (0, 0, 1/3)", "equivalent_wavevectors": 2, "frequency_cm-1": 46, "speed_km_per_s": 5.7, "lifetime_ps": 42, "percent_of_heat": 1.6}], "heat_capacity_weighted_anharmonic_linewidth_percent_of_frequency": 1.4, "cubic_forces_at_classical_thermal_displacements_percent_of_harmonic": 14, "four_phonon_percent_of_heat_carrying_phonons_scattering": 3, "tunnelling_percent_of_conductivity": 3}, "structure": {"cell": {"a": 5.329, "c": 13.891}, "sites": [["Mg", "3a", 0, 0, 0], ["Pt", "3b", 0, 0, 0.5], ["Sc", "6c", 0, 0, 0.2925], ["O", "18f", 0.0251, 0.3049, 0.5919]], "relaxed_in": "r²SCAN", "starting_structure": "a calculated one from the Alexandria database"}, "ground_state": {"method": "r²SCAN", "program": "dft", "energy_above_hull_meV_per_atom": 105, "magnetic_order": "none"}, "notes_on_the_results": {"notes": ["The conductivity would be 3% higher without four-phonon scattering, and unchanged in the relaxation-time approximation.", "Our own correction for the longest sound waves, which phono3py's mesh samples poorly, gives 12% of the conductivity.", "The grains' walls are taken to scatter every phonon. The conductivity in grains includes 0.34 W/(m K) of tunnelling, which was calculated again with the walls' scattering added to the modes' widths. The values by axis within one grain include tunnelling.", "By the fitted force constants, the lowest optical mode at Γ is 222 cm⁻¹, moving the atoms mostly perpendicular to c, with 52% of its kinetic energy on Sc and 35% on Pt; and the lowest mode of the waves that double the cell, at q = (1/2, 0, 1/2), is 89 cm⁻¹, moving the atoms mostly along c, with 49% of its kinetic energy on Pt, 30% on Sc and 21% on O. A mode can be low because its atoms are heavy, so these shares needn't show which atom is held most loosely.", "A separate calculation of its harmonic spectrum, by frozen waves, found no imaginary mode at its own wavevectors."]}, "run_times": {"this_property": ["Drawing of randomly displaced supercells: 2 s on 4 vCPUs (AMD EPYC).", "r²SCAN single point, 144 runs: from 13 s (30 atoms, 9 k-points) to 38 s (40 atoms, 12 k-points) on 4 vCPUs (Intel Xeon), summing to 64 min.", "r²SCAN single point, 2 runs (50 atoms, 12 k-points): 12 to 17 s each on 16 vCPUs (Intel Xeon).", "r²SCAN DFPT permittivity and Born charges with their ground state (10 atoms, 5×5×5 k-mesh, further k-points of its own for the field's response): 6 s on 16 vCPUs (AMD EPYC).", "phono3py and FourPhonon, phonon Boltzmann transport with three-phonon scattering and randomly sampled four-phonon processes, after a fit of force constants to given forces (10 atoms, 1,089 three-phonon q-points): 4.5 min on 16 vCPUs (Intel Xeon).", "Together these used 5.6 vCPU-hours."]}}